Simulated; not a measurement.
{"layers_of": "C", "formula": "C", "series": "Only the coverage changes.", "face": "θ-CuAl₂(001)", "about": "Part of a network of reactions for the thermal atomic layer deposition of CuAl2 on itself. The slab was cut from the crystal at rev-vdW-DF2's lattice (a = 6.044, c = 4.870 Å), and is 7.1 Å thick, with its lowest 55% of atoms held and Al outermost. In rev-vdW-DF2 it had the lowest surface energy of 29 endings of 9 low-index faces that aren't polar, each in its smallest cell, at chemical potentials midway between those of the film's equilibria with its two neighbouring solids. In rev-vdW-DF2's tests of this slab with Cl, CO and an adatom, a finer k-mesh than the energies' moved an energy of adsorption by up to 0.07 eV (5.8%), a wider cell (where the site was the same) by 0.02 eV (1.8%), and more held layers by 0.10 eV (8.0%), where the percentages are of those energies' mean size. The film is taken to be this form of the crystal, though it may grow in another, or be amorphous.", "method": "Plane-wave PAW DFT in our DFT code. rev-vdW-DF2 made the structures and vibrations, from starts that learned potentials proposed, and r²SCAN+rVV10, optB88-vdW and RPBE are single points on those structures. optB88-vdW is close kin to rev-vdW-DF2, so their agreement shows little. RPBE has no dispersion, so it binds large fragments too weakly, to the slab and to each other. A star marks what is adsorbed. Energies are electronic, with no zero-point energy unless they say so. PET-MAD ran with D3 dispersion. The slab is Al64Cu24, with its lowest 48 atoms held, in a cell of 1.46 nm² by 22.5 Å, with a dipole correction. Its k-mesh is 3×3 for structures and 3×3 for energies, which are extrapolated from a Gaussian smearing of 0.2 eV. Each energy had a search for lower electronic states. rev-vdW-DF2's also tested for a magnet, and the other methods have spin only where it found one. Each layer is the lowest that was found with every copy whole and touching the slab, and with no atom of the slab over about 1.8 Å from its site. It has to repeat with the cell, so an order that doesn't fit is missed. Copies may not come within bonding distance, of about 1.25 single bonds, except by metal, Si or B atoms, or as bare P. Nothing here tests a layer against breaking up, or against a compound of the film.", "known_errors": ["Against 9 binding energies of H, O and small molecules on Ru, Rh and Ir, derived from measurements, the mean absolute error was 0.33 eV (29% of the mean size) in rev-vdW-DF2, 0.49 (43%) in r²SCAN+rVV10, 0.33 (29%) in optB88-vdW and 0.29 (25%) in RPBE. In rev-vdW-DF2, all of them were too strong. RPBE's error is mostly that of NH₃ and two alkanes, which it binds too weakly or not at all. In rev-vdW-DF2, 7 differences between them of over 0.2 eV (0.61 on average) were 25% off, and 100% had the right sign. So rev-vdW-DF2 missed our pass mark (0.2 eV and 25%, with differences under 50% off and 85% right in sign). Trends between faces are barely tested. No measured case had a halogen, a precursor or a large ligand, or was on Mo or a compound.", "Against the 7 densest layers seen in vacuum on Ru and Rh, the mean absolute error was 0.10 of a layer (17% of the mean size) in rev-vdW-DF2, 0.14 (23%) in r²SCAN+rVV10, 0.10 (17%) in optB88-vdW and 0.08 (14%) in RPBE. Ours end where one more molecule binds by under 30 kT, partly at assumed temperatures, and Cl's and Br's were 56% and 31% too dense in rev-vdW-DF2, though slow sticking may limit the measured ones. Against 2 measured falls of binding with coverage on Ru, the mean absolute error was 0.18 eV (41% of the mean size) in rev-vdW-DF2, 0.15 (34%) in r²SCAN+rVV10, 0.18 (40%) in optB88-vdW and 0.07 (16%) in RPBE. So rev-vdW-DF2 met our pass mark (20% in the layers, and 0.2 eV and 50% in the falls). No measured case was of a large ligand, or on Mo or a compound.", "For 42 random fragments and faces, a search twice as long from another seed differed by 0.010 eV a copy on average over 216 counts (4% of their mean change with coverage), and 0.24 at worst, where no atom of the slab had moved by over 0.8 Å. Where one had, it was 0.037 eV a copy on average over 69 counts (11% of their mean change with coverage), and 0.23 at worst.", "In 54 random cases with no spin in the narrower cells, VASP's r²SCAN+rVV10 gave the changes in a copy's mean energy with coverage within 0.011 eV of this program's on average (2.4% of their mean size), and 0.05 eV at worst."], "search": "At each count the learned potential PET-MAD began 64 to 144 relaxations, of ordered and random arrangements and of changes to the lowest. Another learned potential also ranked the lowest, with short anneals. DFT relaxed up to 4 of each count, and a lower one may exist.", "reaction": "CH4(g) → C* + 2 H2(g)", "how_to_read": "A further copy's energy is the mean for those added since the row before. Structures have z from the clean slab's highest atom. Only the last listed copy vibrates, with everything else still, and it needn't be a typical one.", "clean_face_in_rev-vdW-DF2": {"sides_Å": [[12.09, 0.0], [0.0, 12.09]], "repeats_of_its_smallest_cell": 4, "work_function_eV": 4.06, "highest_atoms_Å": "Al 0.95 2.08 -2.29; Al 0.95 8.12 -2.29; Al 6.99 2.08 -2.29; Al 6.99 8.12 -2.29; Al 2.08 5.10 -2.29; Al 2.08 11.14 -2.29; Al 8.12 5.10 -2.29; Al 8.12 11.14 -2.29; Al 3.97 0.94 -2.29; Al 3.97 6.99 -2.29; Al 10.01 0.95 -2.29; Al 10.01 6.99 -2.29; Al 5.10 3.97 -2.29; Al 5.10 10.01 -2.29; Al 11.14 3.97 -2.29; Al 11.14 10.01 -2.29; Cu 3.02 3.02 -0.98; Cu 3.02 9.07 -0.98; Cu 9.07 3.02 -0.98; Cu 9.07 9.07 -0.98; Cu 0.00 0.00 -0.98; Cu 0.00 6.04 -0.98; Cu 6.05 0.00 -0.98; Cu 6.04 6.05 -0.98; Al 3.95 5.12 0.00; Al 3.95 11.16 0.00; Al 9.99 5.12 0.00; Al 9.99 11.16 0.00; Al 5.12 2.09 0.00; Al 5.12 8.14 0.00; Al 11.16 2.09 0.00; Al 11.16 8.14 0.00; Al 0.93 3.95 0.00; Al 0.92 9.99 0.00; Al 6.97 3.95 0.00; Al 6.97 9.99 0.00; Al 2.10 0.93 0.00; Al 2.10 6.97 0.00; Al 8.14 0.93 0.00; Al 8.14 6.97 0.00"}, "layers": [{"copies": 1, "per_nm²": 0.7, "each_further_copy_eV": {"rev-vdW-DF2": 1.94, "r²SCAN+rVV10": 2.2, "optB88-vdW": 1.83, "RPBE": 2.09, "range": "0.37 eV, 18% of their mean size (0.37 eV without RPBE)", "signs": "agree"}, "in_rev-vdW-DF2": {"copies_by_their_bonds": {"C to 4 Al and 1 Cu": 1}, "bonds_to_the_slab_Å": {"C–Al": "2.07", "C–Cu": "2.01"}, "mean_bader_charge_e": -2.55, "work_function_eV": 4.08, "largest_move_of_a_slab_atom_Å": 0.52, "the_last_copy's_wavenumbers_cm-1": "465 488 488", "structure_Å": "C 0.00 12.09 0.79"}}, {"copies": 4, "per_nm²": 2.7, "each_further_copy_eV": {"rev-vdW-DF2": 2.07, "r²SCAN+rVV10": 2.21, "optB88-vdW": 1.95, "RPBE": 2.48, "range": "0.53 eV, 24% of their mean size (0.26 eV without RPBE)", "signs": "agree"}, "mean_of_all_copies_eV": {"rev-vdW-DF2": 2.04, "r²SCAN+rVV10": 2.2, "optB88-vdW": 1.92, "RPBE": 2.38}, "in_rev-vdW-DF2": {"copies_by_their_bonds": {"C to 4 Al and 1 Cu": 4}, "bonds_to_the_slab_Å": {"C–Al": "1.96 to 2.13", "C–Cu": "2.17"}, "to_the_nearest_other_copy_Å": "3.46", "mean_bader_charge_e": -2.66, "work_function_eV": 4.09, "largest_move_of_a_slab_atom_Å": 0.64, "the_last_copy's_wavenumbers_cm-1": "338 469 644", "structure_Å": "C 6.72 7.75 -0.08; C 6.72 1.70 -0.08; C 8.39 4.72 -0.07; C 8.39 10.77 -0.08"}}, {"copies": 8, "per_nm²": 5.5, "mean_of_all_copies_eV": {"rev-vdW-DF2": 1.9, "r²SCAN+rVV10": 2.05, "optB88-vdW": 1.78, "RPBE": 2.28}, "in_rev-vdW-DF2": {"copies_by_their_bonds": {"C to 4 Al and 1 Cu": 8}, "bonds_to_the_slab_Å": {"C–Al": "1.96 to 2.12", "C–Cu": "2.15"}, "to_the_nearest_other_copy_Å": "3.44", "mean_bader_charge_e": -2.67, "work_function_eV": 4.09, "largest_move_of_a_slab_atom_Å": 0.84, "the_last_copy's_wavenumbers_cm-1": "364 503 648", "structure_Å": "C 7.56 5.36 -0.04; C 1.52 5.36 -0.04; C 4.54 9.75 -0.04; C 10.58 9.75 -0.04; C 10.58 3.71 -0.04; C 4.54 3.71 -0.04; C 1.52 11.40 -0.04; C 7.56 11.40 -0.04"}}, {"copies": 12, "per_nm²": 8.2, "mean_of_all_copies_eV": {"rev-vdW-DF2": 1.81, "r²SCAN+rVV10": 1.94, "optB88-vdW": 1.68, "RPBE": 2.19}, "in_rev-vdW-DF2": {"copies_by_their_bonds": {"C to 4 Al and 1 Cu": 9, "C to 4 Al": 1, "C to 3 Al and 1 Cu": 1, "C to 3 Al": 1}, "bonds_to_the_slab_Å": {"C–Al": "1.88 to 2.15", "C–Cu": "2.02 to 2.21"}, "to_the_nearest_other_copy_Å": "2.92 to 3.44", "copies_under_a_slab_atom": 2, "mean_bader_charge_e": -2.66, "work_function_eV": 4.1, "largest_move_of_a_slab_atom_Å": 1.6, "the_last_copy_is_bonded": "C to 4 Al and 1 Cu", "the_last_copy's_wavenumbers_cm-1": "393 410 717", "structure_Å": "C 10.62 9.82 -0.21; C 1.83 11.12 0.01; C 2.42 5.09 0.50; C 3.56 2.35 0.92; C 3.61 8.29 0.94; C 0.62 7.78 -0.16; C 7.76 11.53 -0.31; C 4.86 -0.53 0.85; C 5.91 5.49 0.88; C 6.93 2.23 1.61; C 6.94 8.41 0.19; C 10.07 1.30 -0.16"}}, {"copies": 16, "per_nm²": 10.9, "mean_of_all_copies_eV": {"rev-vdW-DF2": 1.87, "r²SCAN+rVV10": 2.03, "optB88-vdW": 1.73, "RPBE": 2.29}, "in_rev-vdW-DF2": {"copies_by_their_bonds": {"C to 3 Al and 1 Cu": 8, "C to 4 Al": 4, "C to 4 Al and 1 Cu": 4}, "bonds_to_the_slab_Å": {"C–Al": "1.92 to 2.05", "C–Cu": "2.06 to 2.36"}, "to_the_nearest_other_copy_Å": "3.04 to 3.20", "copies_under_a_slab_atom": 8, "mean_bader_charge_e": -2.53, "work_function_eV": 4.33, "largest_move_of_a_slab_atom_Å": 1.35, "the_last_copy_is_bonded": "C to 3 Al and 1 Cu", "the_last_copy's_wavenumbers_cm-1": "310 649 697", "structure_Å": "C 7.89 11.18 -0.07; C 7.89 5.13 -0.07; C 11.04 5.24 0.87; C 11.04 11.28 0.87; C 9.35 8.30 0.93; C 9.35 2.25 0.93; C 3.30 2.25 0.93; C 3.30 8.30 0.93; C 0.31 2.01 -0.19; C 0.31 8.06 -0.19; C 1.85 5.13 -0.07; C 1.85 11.18 -0.07; C 6.36 8.06 -0.19; C 6.36 2.01 -0.19; C 5.00 11.28 0.87; C 5.00 5.24 0.87"}}, {"copies": 18, "per_nm²": 12.3, "mean_of_all_copies_eV": {"rev-vdW-DF2": 2.23, "r²SCAN+rVV10": 2.35, "optB88-vdW": 2.12, "RPBE": 2.63}, "in_rev-vdW-DF2": {"copies_by_their_bonds": {"C to 4 Al and 1 Cu": 10, "C to 3 Al and 1 Cu": 3, "C to 4 Al and 2 Cu": 3, "C to 3 Al and 2 Cu": 1, "C to 3 Al": 1}, "bonds_to_the_slab_Å": {"C–Al": "1.86 to 2.23", "C–Cu": "1.94 to 2.37"}, "to_the_nearest_other_copy_Å": "2.76 to 3.09", "copies_under_a_slab_atom": 7, "mean_bader_charge_e": -2.47, "work_function_eV": 4.55, "largest_move_of_a_slab_atom_Å": 1.34, "the_last_copy_is_bonded": "C to 4 Al and 2 Cu", "the_last_copy's_wavenumbers_cm-1": "502 531 686", "structure_Å": "C 5.61 10.38 1.14; C 4.92 3.65 -0.07; C 7.45 2.24 -0.18; C 1.33 2.30 -0.23; C 7.79 11.14 -0.62; C 3.26 8.93 1.15; C 7.01 8.19 -0.50; C 1.00 8.12 -0.46; C 11.84 10.15 1.54; C 2.04 5.39 1.12; C 4.42 6.73 -0.34; C 10.44 0.42 0.05; C 9.19 9.17 1.16; C 7.88 5.54 0.87; C 10.96 3.78 -0.01; C 10.38 6.88 -0.26; C 4.30 0.49 -0.37; C 1.86 11.07 -0.33"}}], "denser_layers": "With 20 copies DFT's relaxations left no such layer: two copies came within bonding distance (1 start). So the last row is where the search ended, and a real layer may saturate before or after it.", "unevenness": "In rev-vdW-DF2 these counts lie above patches of a thinner and a denser layer: 4 (0.90 eV a cell), 8 (0.68 eV a cell). Either the copies gather into islands, or the denser layer rebuilds the face, or the cell or the search missed a lower arrangement.", "lower_structures": ["In rev-vdW-DF2, with 18 in the cell, a start in which one of the slab's atoms left its site ended 0.58 eV a cell lower, so that layer is at best metastable."], "whether_the_methods_agree_on_further_copies": {"margin_eV": 0.05, "on_each_member's_sign": {"agree": 2, "disagree": 0}, "on_each_pair's_order": {"agree": 0, "disagree": 0, "too_close_to_tell": 1}}, "doubts": ["Some of these results are doubtful; see the notes after them."], "notes_on_the_results": {"doubts": ["With 8, 12, 16, 18 in the cell, atoms of the slab move by up to 1.6 Å, which the listed structures don't show. So those energies include a lifting of atoms or a rebuilding of the face, which wasn't searched for itself. They can lie several eV a cell above the lowest, so no further copy's energy is listed between such a row and the next."]}, "run_times": ["a search for a fragment's layers with the learned potential PET-MAD (112 atoms): 2,417 s on 16 vCPUs (AMD EPYC).", "anneals by molecular dynamics, and relaxations with a learned potential, and not DFT, 7 runs (89 to 108 atoms): 96 to 139 s each on one shared H100.", "relaxations with a learned potential, and not DFT, 7 runs (89 to 108 atoms): 1 to 3 s each on one shared H100.", "rev-vdW-DF2 relaxation of a slab in our DFT code, 25 runs (88 to 108 atoms): 45 to 451 s each on 16 vCPUs (AMD EPYC).", "rev-vdW-DF2 single point on a slab in our DFT code, with a search for lower electronic states, 8 runs (88 to 106 atoms): 23 to 370 s each on 16 vCPUs (AMD EPYC).", "r²SCAN+rVV10 single point on a slab in our DFT code, with a search for lower electronic states, 7 runs (88 to 106 atoms): 96 to 194 s each on 16 vCPUs (AMD EPYC).", "optB88-vdW single point on a slab in our DFT code, with a search for lower electronic states, 7 runs (88 to 106 atoms): 29 to 62 s each on 16 vCPUs (AMD EPYC).", "RPBE single point on a slab in our DFT code, with a search for lower electronic states, 7 runs (88 to 106 atoms): 28 to 42 s each on 16 vCPUs (AMD EPYC).", "rev-vdW-DF2 force constants of an adsorbate by finite differences in our DFT code, 6 runs (89 to 106 atoms): 121 to 189 s each on 16 vCPUs (AMD EPYC)."]}